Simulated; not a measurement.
{"fragment": "N2H4", "formula": "H4N2", "face": "Ni(111)", "about": "Part of a network of reactions for the thermal atomic layer deposition of Ni on itself. The slab was cut from the crystal at rev-vdW-DF2's lattice (a = 3.497 Å), and is 6.1 Å thick, with its lowest 50% of atoms held. It's a magnet in rev-vdW-DF2, with up to 0.7 μB on an atom, and the learned potentials that proposed its structures take no spin. In rev-vdW-DF2's tests of this slab with Cl, CO and an adatom, a finer k-mesh than the energies' moved an energy of adsorption by up to 0.01 eV (0.8%), a wider cell (where the site was the same) by 0.007 eV (0.4%), and more held layers by 0.01 eV (0.6%), where the percentages are of those energies' mean size. r²SCAN+rVV10 makes the clean slab a stronger magnet than rev-vdW-DF2 does (0.81 μB an atom against 0.65), and can stand apart on it: counted from CH₄ and H₂, it puts a C atom 0.48 eV higher, against at most 0.13 on the pure metals without spin.", "method": "Plane-wave PAW DFT. rev-vdW-DF2 made the structures and vibrations, from starts that learned potentials proposed, and r²SCAN+rVV10, optB88-vdW and RPBE are single points on those structures. optB88-vdW is close kin to rev-vdW-DF2, so their agreement shows little, and RPBE has no dispersion, so it binds large fragments too weakly. A star marks what is adsorbed. Each fragment is alone in its cell on a clean face, where a film that grows is crowded and rough. Energies are electronic, with no zero-point energy unless they say so. The slab is Ni64, with its lowest 32 atoms held, in a cell of 0.85 nm² by 22.5 Å, with a dipole correction. Its k-mesh is 2×2 shifted for structures and 3×3 shifted for energies, which are extrapolated from a Gaussian smearing of 0.2 eV. Each energy had a search for lower electronic states. rev-vdW-DF2's also tested for a magnet, and the other methods have spin only where it found one. Free molecules and solids were relaxed in rev-vdW-DF2 too, in cells and meshes of their own, and each method has one cutoff for them and the slab. Atoms count as bonded within 1.22 times the sum of their covalent radii plus 0.1 Å, and hollows of different stacking aren't told apart. Wavenumbers are with the slab held still, so by the reduced mass the stretch of a bond to one of its atoms is too low, by up to about half where that atom is much the lighter.", "search": "The learned potential PET-MAD relaxed 40 starts, which were made by docking it at random sites. It then tried 16 changes to the lowest. Another learned potential relaxed 96 more starts. DFT relaxed 3 of the proposed structures.", "known_errors": ["Against 9 binding energies of H, O and small molecules on Ru, Rh and Ir, derived from measurements, the mean absolute error was 0.33 eV (29% of the mean size) in rev-vdW-DF2, 0.49 (43%) in r²SCAN+rVV10, 0.33 (29%) in optB88-vdW and 0.29 (25%) in RPBE. In rev-vdW-DF2, all of them were too strong. RPBE's error is mostly that of NH₃ and two alkanes, which it binds too weakly or not at all. In rev-vdW-DF2, 7 differences between them of over 0.2 eV (0.61 on average) were 25% off, and 100% had the right sign. So rev-vdW-DF2 missed our pass mark (0.2 eV and 25%, with differences under 50% off and 85% right in sign). Trends between faces are barely tested. No measured case had a halogen, a precursor or a large ligand, or was on Mo or a compound.", "A random 75 early fragments were searched again, about three times as hard and from another seed. In rev-vdW-DF2 that found a state over 0.1 eV lower (3% of a mean formation energy) in 6 of them, by at most 0.8 eV. The larger ones among them had had about 50 to 65 starts on PET-MAD, where later ones have 112."], "adsorption_energy_eV": {"reaction": "N2H4(g) → N2H4*", "rev-vdW-DF2": -1.29, "r²SCAN+rVV10": -1.46, "optB88-vdW": -1.28, "RPBE": -0.39, "range": "1.07 eV, 97% of their mean size (0.18 eV without RPBE)", "signs": "agree"}, "formation_energy_eV": {"reaction": "2 NH3(g) → N2H4* + H2(g)", "rev-vdW-DF2": 0.61, "r²SCAN+rVV10": 0.58, "optB88-vdW": 0.61, "RPBE": 1.62, "range": "1.04 eV, 122% of their mean size (0.03 eV without RPBE)", "signs": "agree"}, "desorption": {"about": "Whole, by detailed balance with an ideal gas, assuming that every collision sticks with no barrier, on 15 sites a nm². It may react sooner. The adsorbate's atoms vibrate harmonically on a rigid slab, with imaginary modes and those under 50 cm⁻¹ raised to that, which understates the entropy of what is loosely bound.", "°C": [200, 300, 400], "rev-vdW-DF2_zero_point_change_on_adsorbing_eV": 0.07, "free_energy_of_adsorption_at_10_Pa_eV": {"rev-vdW-DF2": [0.0, 0.26, 0.51], "r²SCAN+rVV10": [-0.18, 0.08, 0.33], "optB88-vdW": [0.01, 0.27, 0.52]}, "log10_rate_constant_per_s": {"rev-vdW-DF2": [4.2, 6.4, 7.9], "r²SCAN+rVV10": [2.3, 4.8, 6.6], "optB88-vdW": [4.3, 6.5, 8.0], "range": [2.0, 1.7, 1.4]}, "unbound_at_this_structure_or_too_weakly_bound_for_a_rate_in": ["RPBE"]}, "in_rev-vdW-DF2": {"bonded": "N to 1 Ni (×2)", "bonds_to_the_slab_Å": {"N1–Ni(s)": [2.02], "N4–Ni(s)": [2.02]}, "own_bonds_Å": {"N1–H2": 1.03, "N1–H3": 1.03, "N1–N4": 1.47, "N4–H5": 1.03, "N4–H6": 1.03}, "bader_charge_e": 0.16, "bader_charges_e": {"N1": -0.68, "H2": 0.39, "H3": 0.38, "N4": -0.68, "H5": 0.38, "H6": 0.39}, "work_function_eV": {"clean": 5.33, "with_it": 3.63}, "d_band_centre_of_the_bonded_atoms_when_clean_eV": -1.46, "moment_of_the_cell_μB": {"clean": 41.45, "with_it": 41.11}, "largest_move_of_a_slab_atom_Å": 0.12, "wavenumbers_cm-1": "115 136 163 293 366 474 481 857 1037 1052 1130 1329 1536 1548 3256 3265 3350 3359", "poses_and_their_eV_above_it_on_the_structures_mesh": [["N to 1 Ni (×2)", 0.0], ["N to 1 Ni", 0.1]], "structure_Å": "N1 0.00 0.00 2.06; H2 -0.79 -0.61 2.30; H3 0.75 -0.12 2.75; N4 -0.50 1.39 2.06; H5 -1.24 1.51 2.75; H6 0.29 2.00 2.29; Ni(s) 0.37 -0.40 0.11; Ni(s) -0.90 1.77 0.11"}, "run_times": ["a search for a fragment's poses with the learned potential PET-MAD (70 atoms): 105 s on 16 vCPUs (AMD EPYC).", "relaxations with a learned potential, and not DFT (70 atoms): 9 s on one shared H100.", "rev-vdW-DF2 relaxation of a slab, 4 runs (64 to 70 atoms): 78 to 249 s each on 16 vCPUs (AMD EPYC, Intel Xeon).", "rev-vdW-DF2 single point on a slab, with a search for lower electronic states, 3 runs (64 to 70 atoms): 145 to 289 s each on 16 vCPUs (AMD EPYC, Intel Xeon).", "r²SCAN+rVV10 single point on a slab, with a search for lower electronic states, 2 runs (64 to 70 atoms): 550 to 573 s each on 16 vCPUs (Intel Xeon).", "optB88-vdW single point on a slab, with a search for lower electronic states, 2 runs (64 to 70 atoms): 158 to 197 s each on 16 vCPUs (AMD EPYC).", "RPBE single point on a slab, with a search for lower electronic states, 2 runs (64 to 70 atoms): 165 to 316 s each on 16 vCPUs (Intel Xeon).", "rev-vdW-DF2 force constants of an adsorbate by finite differences in the DFT code (70 atoms): 768 s on 16 vCPUs (AMD EPYC)."]}